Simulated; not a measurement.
{"formula": "AlAm3S6", "space_group": "Cmc2_1", "property": "electric field gradients and quadrupole couplings", "method": {"name": "r²SCAN", "program": "dft", "known_error": "In our tests on 74 crystals, none a known magnet or with a U, 83 quadrupole couplings lay typically 10% from the measured ones, but small ones can be far off, and in four salts with nearly degenerate d orbitals Fe's Mössbauer splittings were mostly 1.6 to 3 times too large."}, "notes": ["The gradients are for atoms at rest. Vzz is the tensor's principal value of largest size. A coupling is the size of eQVzz/h, for the isotope's tabulated quadrupole moment Q (Stone, IAEA, INDC(NDS)-0833, 2021). A site's number counts its element's sites in the structure's order.", "Spin–orbit coupling is left out, which can move the gradients at and beside Am. In our tests it moved some heavy elements' by next to nothing, and Bi's in Bi₂Se₃ by over half.", "The gradients are those of the magnetic state, whose order, uneven filling of the orbitals or slight distortion can give a site a gradient or an asymmetry that the structure's symmetry forbids. Where it makes a site's atoms differ, the largest is given. An NQR line leaves out the hyperfine field of that order, which would split it.", "The remaining notes are on the crystal's structure and ground state.", "Nearly all the compounds of Am from which the hull is built are copies of like elements' compounds, so a missing competing phase is likelier than usual.", "A partly filled 5f shell has several states in r²SCAN, and a calculation can end in one that is up to 0.1 eV per atom above the lowest, with another gap and another ranking of the magnetic orders. In our tests against measurement, r²SCAN bound trivalent americium too weakly, by about 0.8 eV for each Am atom, and tetravalent by 0.4. So it can make americium divalent where it really isn't.", "The ground state's moments on americium are the spins alone, without the orbital moments that spin–orbit coupling brings. In trivalent americium, the usual kind, the orbital moment cancels the spin, so americium may really have no moment.", "r²SCAN puts the filled 5f levels of americium too high and the empty ones too low, which can close a gap, and then makes its magnetic order unreliable.", "r²SCAN can give a metal moments that are too large, or that the real one lacks, and can choose the wrong order."], "caution": "Some of these results are doubtful; see the notes after them.", "structure": {"cell": {"a": 10.841, "b": 13.63, "c": 6.537}, "sites": [["Al", "4a", 0, 0.1962, 0], ["Am", "4a", 0, 0.393, 0.3889], ["Am", "8b", 0.1847, 0.1019, 0.4475], ["S", "4a", 0, 0.0419, 0.1297], ["S", "4a", 0, 0.2146, 0.658], ["S", "8b", 0.1611, 0.264, 0.1642], ["S", "8b", 0.16, 0.4788, 0.6691]], "relaxed_in": "r²SCAN", "starting_structure": "a guess, made by putting other elements into another crystal's structure, with its cell estimated from like compounds, by learned potentials and a fit to DFT's volumes"}, "values": {"sites": {"Al": {"Vzz_1e21_V_per_m2": -0.64, "asymmetry": 0.15, "Vzz_axis": "towards a neighbouring S", "isotope": "27Al", "quadrupole_coupling_size_MHz": 2.27, "highest_NQR_line_MHz": 0.677}, "Am1": {"Vzz_1e21_V_per_m2": null}, "Am2": {"Vzz_1e21_V_per_m2": null}, "S1": {"Vzz_1e21_V_per_m2": 2.8, "asymmetry": 0.37, "isotope": "33S", "quadrupole_coupling_size_MHz": 4.71, "highest_NQR_line_MHz": 2.41}, "S2": {"Vzz_1e21_V_per_m2": 5.48, "asymmetry": 0.04, "isotope": "33S", "quadrupole_coupling_size_MHz": 9.2, "highest_NQR_line_MHz": 4.6}, "S3": {"Vzz_1e21_V_per_m2": 3.28, "asymmetry": 0.21, "isotope": "33S", "quadrupole_coupling_size_MHz": 5.51, "highest_NQR_line_MHz": 2.77}, "S4": {"Vzz_1e21_V_per_m2": -1.71, "asymmetry": 0.64, "isotope": "33S", "quadrupole_coupling_size_MHz": 2.86, "highest_NQR_line_MHz": 1.53}}}, "ground_state": {"method": "r²SCAN", "program": "dft", "energy_above_hull_meV_per_atom": 0, "magnetic_order": "ferromagnetic"}, "notes_on_the_results": {"notes": ["In 10²¹ V/m², Vzz comes out as +5.5 (asymmetry 0.48) at Am1 and −10.1 (asymmetry 0.83) at Am2. That isn't given as a value, since the f shell may be partly filled, and this calculation can't be relied on for which of its orbitals are filled.", "By Löwdin's projections, Al's p orbital along the axis of Vzz holds 0.57 electrons, and the two across it 0.52 each on average. These counts move charge from anions to cations, so they compare only between sites with like neighbours, and to about 0.03 electron. In our tests an imbalance of under 0.2 electron followed the gradient poorly.", "At S1, S2, S3 and S4, a coarser mesh of k-points may change the gradient by up to a quarter, or by 0.04 × 10²¹ V/m² where it is small.", "Where the asymmetry is near 1, Vzz's sign and axis say little.", "The remaining notes are on the crystal's structure and ground state.", "Spin–orbit coupling takes the ground state's density of states at the Fermi level from 0.40 to 0.51 per eV per atom."]}, "run_times": {"this_property": ["r²SCAN single point with electric field gradients, 2 runs (20 atoms, spin-polarised): 3.2 min (192 k-points) and 5.3 min (432 k-points) on 16 vCPUs (Intel Xeon).", "r²SCAN single point (20 atoms, 192 k-points, spin-polarised): 3.4 min on 16 vCPUs (Intel Xeon).", "Together these used 3.2 vCPU-hours."]}}